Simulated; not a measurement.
{"formula": "C5H15NO6P2", "space_group": "P-1", "property": "band gap under pressure", "method": {"name": "r²SCAN+rVV10, from cells of slightly less and more volume with the shape and atoms relaxed, at 0 K", "program": "dft", "known_error": "In our tests of r²SCAN on nine mostly stiff crystals without moments, the gap's dE/d ln V was on average 1.0 eV from the measured one and its dE/dP 7 meV per GPa, though a soft crystal's error per GPa can be many times that."}, "notes": ["The remaining notes are on the crystal's structure and ground state.", "In a crystal of molecules, the gap in r²SCAN+rVV10 was typically 35 to 45% narrower than by G₀W₀ in our tests."], "caution": "Some of these results are doubtful; see the notes after them.", "values": {"gap_slope_with_pressure_meV_per_GPa": null, "gap_slope_with_log_volume_eV": null, "least_direct_gap_slope_with_log_volume_eV": null, "hydrostatic_bulk_modulus_GPa": null}, "structure": {"cell": {"a": 7.379, "b": 7.557, "c": 10.25, "alpha": 83.06, "beta": 76.82, "gamma": 61}, "sites": [["C", "2i", 0.0869, 0.4959, 0.2866], ["C", "2i", 0.277, 0.2956, 0.0717], ["C", "2i", 0.2794, 0.0592, 0.3393], ["C", "2i", 0.2963, 0.3517, 0.203], ["C", "2i", 0.368, 0.9728, 0.7797], ["H", "2i", -0.0311, 0.4444, 0.3001], ["H", "2i", 0.029, 0.6414, 0.234], ["H", "2i", 0.1062, 0.5206, 0.3842], ["H", "2i", 0.1578, 0.8301, 0.0456], ["H", "2i", 0.1626, 0.1447, 0.4253], ["H", "2i", 0.1853, 0.2142, 0.0866], ["H", "2i", 0.1965, 0.4354, 0.0167], ["H", "2i", 0.2355, 0.741, 0.5759], ["H", "2i", 0.1961, 0.0608, 0.2634], ["H", "2i", 0.2983, 0.0904, 0.7063], ["H", "2i", 0.3686, 0.0455, 0.865], ["H", "2i", 0.399, 0.4219, 0.1818], ["H", "2i", 0.4033, 0.4697, 0.7356], ["H", "2i", 0.4314, 0.208, 0.0086], ["H", "2i", 0.4232, 0.2148, 0.3742], ["P", "2i", 0.1965, 0.855, 0.8285], ["P", "2i", 0.4159, 0.7975, 0.3938], ["O", "2i", 0.0247, 0.9739, 0.1592], ["O", "2i", 0.2427, 0.7385, 0.9642], ["O", "2i", 0.2623, 0.6984, 0.7235], ["O", "2i", 0.2318, 0.7592, 0.4766], ["O", "2i", 0.418, 0.2448, 0.5296], ["O", "2i", 0.5017, 0.3185, 0.7404], ["N", "2i", 0.4105, 0.1641, 0.2869]], "relaxed_in": "r²SCAN+rVV10", "starting_structure": "a measured one from the Crystallography Open Database"}, "ground_state": {"method": "r²SCAN+rVV10", "program": "dft", "energy_above_hull_meV_per_atom": 87, "band_gap_eV": 6.72, "magnetic_order": "none"}, "notes_on_the_results": {"notes": ["Under pressure the structure rearranges, with atoms moving by up to 0.14 Å, so the numbers that follow may be far off, and don't count as results. With 2% less and more volume (steps of 0.02 in ln V), and the shape and atoms relaxed, the pressure changes by +0.23 and −0.18 GPa, which is a bulk modulus of 10.2 GPa. Each 1% of volume changes a by 0.17%, b by 0.13% and c by 0.72%, and the angles too. The r²SCAN+rVV10 gap changes by +46 meV when squeezed and by −51 meV when stretched, so dE/d ln V is −2.44 eV and dE/dP is 238.4 meV per GPa. The least direct gap changes by +56 meV when squeezed and by −61 meV when stretched, so its dE/d ln V is −2.92 eV and its dE/dP is 285.2 meV per GPa.", "The remaining notes are on the crystal's structure and ground state.", "Its volume ends 6% smaller than in the measured structure from which it began. The calculation leaves out thermal and zero-point expansion."]}, "run_times": {"this_property": ["r²SCAN+rVV10 relaxation in a fixed cell, 11 runs (58 atoms, 90 k-points): from 28 s (1 step) to 2.9 min (6 steps) on 16 vCPUs (Intel Xeon), summing to 18 min.", "r²SCAN+rVV10 single point with band energies, 3 runs (58 atoms, 18 k-points, bands at 53 k-points): 24 to 41 s each on 16 vCPUs (Intel Xeon), summing to 93 s.", "Together these used 5.3 vCPU-hours."]}}